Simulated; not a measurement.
{"formula": "Ba7CaIr2O12", "space_group": "R32", "property": "refractive index and optical absorption", "method": {"name": "r²SCAN by independent particles, moved to HSE06's gap, without excitons, local fields, phonons or spin–orbit coupling", "program": "dft"}, "notes": ["Optical spectrum by independent particles, in the DFT code with r²SCAN, without excitons, local fields, phonons or spin–orbit coupling. Every transition is moved up by 1.20 eV, which makes the least direct gap 1.33 eV, as in HSE06. That is also its band gap.", "The remaining notes are on the crystal's structure and ground state.", "The ground state's two gaps alone don't show whether spin–orbit coupling has inverted the bands.", "The magnetic orders were compared without spin–orbit coupling, which is strong on Ir, and can change which is lowest.", "r²SCAN can choose the wrong magnetic order, or give one to a crystal that really has none."], "caution": "Some of these results are doubtful; see the notes after them.", "values": {"refractive_index_at_589_nm": null, "onset_of_direct_absorption_at_1_per_μm_eV": null}, "structure": {"cell": {"a": 10.262, "c": 12.195}, "sites": [["Ba", "3a", 0, 0, 0], ["Ba", "9d", 0.3645, 0, 0], ["Ba", "9e", 0.6385, 0, 0.5], ["Ca", "3b", 0, 0, 0.5], ["Ir", "6c", 0, 0, 0.2583], ["O", "18f", 0.0202, 0.1739, 0.1599], ["O", "18f", 0.0192, 0.8495, 0.6406]], "relaxed_in": "r²SCAN", "starting_structure": "a guess, made by putting other elements into another crystal's structure, and relaxing or resizing it with learned potentials"}, "ground_state": {"method": "r²SCAN", "program": "dft", "energy_above_hull_meV_per_atom": 8, "magnetic_order": "ferromagnetic", "kind_of_order_is_decided_in_this_method": false}, "notes_on_the_results": {"notes": ["The unshifted direct gap is under 0.15 eV. The dipoles grow as one over that gap, and a shift doesn't shrink them, so the absorption near the edge can be far too high. So none of the figures in these notes is given as a value.", "The transition across r²SCAN's least direct gap, at Γ, is forbidden or nearly so: its Kane energy 2|p|²/m is under 0.01 eV. No transition at that point up to 3.0 eV higher has a mean Kane energy of 1 eV.", "Averaged over polarisations, absorption reaches 1 per μm (10⁴ cm⁻¹) at 1.48 eV, which is 0.14 eV above the band gap of 1.33 eV, and 10 per μm at 1.56 eV. At 589 nm (2.10 eV) it is 0.21 per μm.", "Some polarisation reaches 1 per μm at 1.35 eV, and at 1.50 eV all of them do, a spread of 0.15 eV. By axis, it is first reached at 1.48 eV across c and 1.36 eV along c. In between, the strongest absorption falls back to 1.0 per μm, at 1.40 eV.", "Up to 8 eV, the mean ε₂ has peaks of 4.2 at 1.7 eV, 1.9 at 4.2 eV and 4.8 at 6.6 eV.", "With the ions held, the mean permittivity is 5.02 in the static limit, for a long-wave index of 2.24 and a birefringence of 0.129. At 589 nm the mean refractive index is 1.88 (1.87 across c and 1.89 along c), with a birefringence of 0.198. That photon's energy lies above the direct gap, so the index there is the real part of a complex one, and can change fast with the wavelength. The mean index rises by 0.6659 from 656 to 486 nm, for an Abbe number of 1.3, which doesn't count, since the crystal absorbs at or near those wavelengths.", "Sunlight (AM1.5G) offers 35.1 mA/cm² above the band gap of 1.33 eV, of which a film 500 nm thick on a mirror, with no reflection at its front, absorbs 19.4. With only the radiative loss of a perfect absorber with that gap, the film's efficiency would be 18.2%.", "The shift exceeds the gap that it corrects, so the strength of the absorption near the edge is uncertain. In a magnet one shift for all transitions is crude, and those within an ion's own shell, which colour many such crystals, are missing. Its magnetic order, with its orbitals, has less symmetry than the given structure, and so adds to any difference between polarisations. Domains, or warmth, would average that part out. If p, d or f levels of Ir form a band edge, spin–orbit coupling mixes them, which can brighten a weak or forbidden transition, though not one that parity forbids, and can shrink the spread between polarisations.", "The order of its spins splits polarisations that the given structure makes alike, so the spread of the onsets is unsure, and the birefringence may owe something to that order.", "HSE06 can hold up moments and open a false gap in a compound of a 4d or 5d metal that is really a metal, as many ruthenates and molybdates are.", "The remaining notes are on the crystal's structure and ground state.", "The magnetic order is undecided, since the lowest states are too close to rank with confidence.", "The gap depends on the order: in r²SCAN and on the same k-points, another state, with opposed spins and no net moment, has a gap that is 0.19 eV wider.", "A distortion to a lower symmetry strains the crystal by up to 0.6% and shifts atoms by up to 0.04 Å, which is averaged out in the structure that is given.", "Without a U, the gap in r²SCAN of a compound with moments on an open d shell can be several times too narrow."], "on_the_method": {"known_error": "Our tests don't cover a spectrum that fails its checks."}}, "run_times": {"this_property": ["HSE06 single point with band energies (22 atoms, 16 k-points, bands at 3 k-points, spin-polarised): 2.4 min on 16 vCPUs (AMD EPYC).", "r²SCAN single point with independent-particle optics, 2 runs (22 atoms, 108 k-points, spin-polarised): 2.0 min (1 k-point for the optics, 77 empty bands) and 26 min (125 empty bands) on 16 vCPUs (AMD EPYC).", "Together these used 8.1 vCPU-hours."]}}